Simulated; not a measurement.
{"series": "Core levels after a step on hydroxylated hexagonal La₂O₃(0001), with 10.0 OH per nm²: M(NMe₂)₄ binds at O–H and loses NMe₂ as HNMe₂", "what_changes": "the central atom M", "about": "These values are gathered from the members' own records, and the series may have further members that aren't given here. A pair of members is compared in the methods that have both. The methods disagree on it if two put it in opposite orders, each by more than any stated margin, and it's otherwise too close to tell if one is within that margin. Signs are counted likewise. A percentage is null where the mean size is within the margin. Agreement between methods doesn't show that they're right.", "quantities": [{"quantity": "N 1s binding energy from the clean face's vacuum level, in eV", "methods_and_checks": ["Plane-wave PAW DFT in VASP 6.6.1, as the difference of total energies with and without a core hole, corrected on a surface for the hole's periodic images. Each functional takes the same structure, which r²SCAN+rVV10 in our DFT code relaxed, mostly from a learned potential's proposal. Each element's binding energies are tied to one measured line, so the functionals' agreement on their size shows little, and it's their changes between members that test them. The runs have a frozen core, and on our test molecules r²SCAN's 2p shifts of Al, Si, P and S were on average 6 to 7% larger than all-electron PySCF's, by up to 0.6 eV, and some metals' were off by as large a share or more. A small shift whose initial- and final-state parts nearly cancel can be off by a larger one. A member with unlike atoms of an element gives the sort that its note names. Unless the quantity names an element, that atom can be of another element from one member to the next, as the one that binds comes first. Outside metals each face has its own zero, its vacuum level, so a change of binding energy between faces includes that of their potentials, and spectra wouldn't show it as it stands. Members can differ in their site and coverage, and their own records have the known errors."], "members": [{"member": "Hf", "note": "1s of N in C6H18HfN3, bonded to 2 C and Hf; its own record has a doubt; its sort is unchecked against measurements. Its energy was slow to settle, as La₂O₃'s is without a hole too.", "r²SCAN": 400.97, "HSE06": 401.01, "PBEsol": 401.11}, {"member": "Ti", "note": "1s of N in C6H18N3Ti, bonded to 2 C and Ti; its own record has a doubt; its sort is unchecked against measurements. Its energy was slow to settle, as La₂O₃'s is without a hole too.", "r²SCAN": 401.26, "HSE06": 401.31, "PBEsol": 401.4}, {"member": "Zr", "note": "1s of N in C6H18N3Zr, bonded to 2 C and Zr; its own record has a doubt; its sort is unchecked against measurements. Its energy was slow to settle, as La₂O₃'s is without a hole too.", "r²SCAN": 400.93, "HSE06": 400.97, "PBEsol": 401.08}], "agreement": {"margin": 0.1, "all methods": {"on_each_member's_sign": {"agree": 3, "disagree": 0}, "on_each_pair's_order": {"agree": 2, "disagree": 0, "too_close_to_tell": 1}}, "HSE06 against r²SCAN": {"on_each_member's_sign": {"agree": 3, "disagree": 0}, "on_each_pair's_order": {"agree": 2, "disagree": 0, "too_close_to_tell": 1}, "mean_difference": 0.0433, "mean_absolute_difference_as_percent_of_the_mean_size": 0.0, "mean_absolute_difference_in_changes_between_members_as_percent_of_their_mean_size": 3.0}, "PBEsol against r²SCAN": {"on_each_member's_sign": {"agree": 3, "disagree": 0}, "on_each_pair's_order": {"agree": 2, "disagree": 0, "too_close_to_tell": 1}, "mean_difference": 0.143, "mean_absolute_difference_as_percent_of_the_mean_size": 0.0, "mean_absolute_difference_in_changes_between_members_as_percent_of_their_mean_size": 3.0}}}, {"quantity": "C 1s binding energy from the clean face's vacuum level, in eV", "methods_and_checks": ["Plane-wave PAW DFT in VASP 6.6.1, as the difference of total energies with and without a core hole, corrected on a surface for the hole's periodic images. Each functional takes the same structure, which r²SCAN+rVV10 in our DFT code relaxed, mostly from a learned potential's proposal. Each element's binding energies are tied to one measured line, so the functionals' agreement on their size shows little, and it's their changes between members that test them. The runs have a frozen core, and on our test molecules r²SCAN's 2p shifts of Al, Si, P and S were on average 6 to 7% larger than all-electron PySCF's, by up to 0.6 eV, and some metals' were off by as large a share or more. A small shift whose initial- and final-state parts nearly cancel can be off by a larger one. A member with unlike atoms of an element gives the sort that its note names. Unless the quantity names an element, that atom can be of another element from one member to the next, as the one that binds comes first. Outside metals each face has its own zero, its vacuum level, so a change of binding energy between faces includes that of their potentials, and spectra wouldn't show it as it stands. Members can differ in their site and coverage, and their own records have the known errors."], "members": [{"member": "Hf", "note": "1s of C in C6H18HfN3, bonded to 3 H and N; its own record has a doubt; its sort is unchecked against measurements. Its energy was slow to settle, as La₂O₃'s is without a hole too.", "r²SCAN": 288.93, "HSE06": 288.95, "PBEsol": 288.86}, {"member": "Ti", "note": "1s of C in C6H18N3Ti, bonded to 3 H and N; its own record has a doubt; its sort is unchecked against measurements. Its energy was slow to settle, as La₂O₃'s is without a hole too.", "r²SCAN": 289.3, "HSE06": 289.33, "PBEsol": 289.22}, {"member": "Zr", "note": "1s of C in C6H18N3Zr, bonded to 3 H and N; its own record has a doubt; its sort is unchecked against measurements. Its energy was slow to settle, as La₂O₃'s is without a hole too.", "r²SCAN": 288.96, "HSE06": 288.98, "PBEsol": 288.9}], "agreement": {"margin": 0.1, "all methods": {"on_each_member's_sign": {"agree": 3, "disagree": 0}, "on_each_pair's_order": {"agree": 2, "disagree": 0, "too_close_to_tell": 1}}, "HSE06 against r²SCAN": {"on_each_member's_sign": {"agree": 3, "disagree": 0}, "on_each_pair's_order": {"agree": 2, "disagree": 0, "too_close_to_tell": 1}, "mean_difference": 0.0233, "mean_absolute_difference_as_percent_of_the_mean_size": 0.0, "mean_absolute_difference_in_changes_between_members_as_percent_of_their_mean_size": 2.7}, "PBEsol against r²SCAN": {"on_each_member's_sign": {"agree": 3, "disagree": 0}, "on_each_pair's_order": {"agree": 2, "disagree": 0, "too_close_to_tell": 1}, "mean_difference": -0.07, "mean_absolute_difference_as_percent_of_the_mean_size": 0.0, "mean_absolute_difference_in_changes_between_members_as_percent_of_their_mean_size": 5.4}}}, {"quantity": "shift from the substrate's own line, of a surface atom that the species has changed, in eV", "methods_and_checks": ["Plane-wave PAW DFT in VASP 6.6.1, as the difference of total energies with and without a core hole, corrected on a surface for the hole's periodic images. Each functional takes the same structure, which r²SCAN+rVV10 in our DFT code relaxed, mostly from a learned potential's proposal. Each element's binding energies are tied to one measured line, so the functionals' agreement on their size shows little, and it's their changes between members that test them. The runs have a frozen core, and on our test molecules r²SCAN's 2p shifts of Al, Si, P and S were on average 6 to 7% larger than all-electron PySCF's, by up to 0.6 eV, and some metals' were off by as large a share or more. A small shift whose initial- and final-state parts nearly cancel can be off by a larger one. A member with unlike atoms of an element gives the sort that its note names. Unless the quantity names an element, that atom can be of another element from one member to the next, as the one that binds comes first. Outside metals each face has its own zero, its vacuum level, so a change of binding energy between faces includes that of their potentials, and spectra wouldn't show it as it stands. Members can differ in their site and coverage, and their own records have the known errors."], "members": [{"member": "Hf", "note": "1s of surface O bonded to 2 La, and to Hf of the species; its own record has a doubt; its sort is unchecked against measurements. Its energy was slow to settle, as La₂O₃'s is without a hole too.", "r²SCAN": 0.25, "HSE06": 0.26, "PBEsol": 0.17}, {"member": "Ti", "note": "1s of surface O bonded to 2 La, and to Ti of the species; its own record has a doubt; its sort is unchecked against measurements. Its energy was slow to settle, as La₂O₃'s is without a hole too.", "r²SCAN": 0.8, "HSE06": 0.83, "PBEsol": 0.69}, {"member": "Zr", "note": "1s of surface O bonded to 2 La, and to Zr of the species; its own record has a doubt; its sort is unchecked against measurements. Its energy was slow to settle, as La₂O₃'s is without a hole too.", "r²SCAN": 0.25, "HSE06": 0.27, "PBEsol": 0.18}], "agreement": {"margin": 0.1, "all methods": {"on_each_member's_sign": {"agree": 3, "disagree": 0}, "on_each_pair's_order": {"agree": 2, "disagree": 0, "too_close_to_tell": 1}}, "HSE06 against r²SCAN": {"on_each_member's_sign": {"agree": 3, "disagree": 0}, "on_each_pair's_order": {"agree": 2, "disagree": 0, "too_close_to_tell": 1}, "mean_difference": 0.02, "mean_absolute_difference_as_percent_of_the_mean_size": 4.6, "mean_absolute_difference_in_changes_between_members_as_percent_of_their_mean_size": 3.6}, "PBEsol against r²SCAN": {"on_each_member's_sign": {"agree": 3, "disagree": 0}, "on_each_pair's_order": {"agree": 2, "disagree": 0, "too_close_to_tell": 1}, "mean_difference": -0.0867, "mean_absolute_difference_as_percent_of_the_mean_size": 20.0, "mean_absolute_difference_in_changes_between_members_as_percent_of_their_mean_size": 7.3}}}]}